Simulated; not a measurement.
{"formula": "BaPtZn", "space_group": "Pnma", "property": "plasma frequency and Fermi velocity", "method": {"name": "r²SCAN", "program": "The DFT code and BoltzTraP2 26.3.1", "known_error": "In our tests on 28 metals, its plasma frequencies missed the measured ones by 13% in the median and were mostly too high, most of all in the magnets Fe and FeSn, at 1.7 and 2.6 times the measured."}, "notes": ["BoltzTraP2 interpolated the bands from 320 irreducible k-points. The sums over the Fermi surface are at 300 K, without spin–orbit coupling. The plasma frequency is Drude's, unscreened. All electrons are taken to have one mean free path λ, which isn't calculated. Correlations that make electrons heavier are left out."], "caution": "The crystal's structure or ground state is in some doubt; see the notes after the results.", "values": {"plasma_frequency_eV": 3.31, "rms_fermi_velocity_1e5_m_per_s": 5.86, "resistivity_times_mean_free_path_1e-16_ohm_m2": 27.7, "lowest_plasma_frequency_eV": 2.89, "highest_plasma_frequency_eV": 3.78, "resistivity_times_mean_free_path_along_best_axis_1e-16_ohm_m2": 22.8, "resistivity_times_mean_free_path_along_worst_axis_1e-16_ohm_m2": 32.9}, "structure": {"cell": {"a": 7.571, "b": 4.41, "c": 9.174}, "sites": [["Ba", "4c", 0.0237, 0.25, 0.1875], ["Pt", "4c", 0.2934, 0.25, 0.9162], ["Zn", "4c", 0.1309, 0.25, 0.5425]], "relaxed_in": "r²SCAN", "starting_structure": "a guess, made by putting other elements into a known structure and scaling its cell"}, "ground_state": {"method": "r²SCAN", "program": "dft", "energy_above_hull_meV_per_atom": 51, "magnetic_order": "none"}, "notes_on_the_results": {"notes": ["The plasma frequency is 3.78 eV along b, 3.22 along c and 2.89 along a, with a root mean square of 3.31. On their own k-mesh, these sums have 0.31 states per eV and atom at the Fermi level.", "The resistivity times λ is 22.8 × 10⁻¹⁶ Ω m² along b, 29.4 along c and 32.9 along a, with a harmonic mean of 27.7.", "The remaining notes are on the crystal's structure and ground state.", "The crystal's relaxation moved far from the starting structure.", "The crystal lies 51 meV per atom above another structure of this formula, one from OQMD in space group P6_3/mmc."]}, "run_times": {"this_property": ["r²SCAN single point with band energies, 5 runs (12 atoms, 144 k-points): from 11 s (bands at 54 k-points) to 38 s (bands at 320 k-points) on 16 vCPUs (Intel Xeon), summing to 1.9 min.", "BoltzTraP2, band interpolation and Boltzmann transport, 3 runs (12 atoms, 6 bands): from 3 s (54 irreducible k-points) to 4 s (320 irreducible k-points) on 4 vCPUs (Intel Xeon), summing to 10 s.", "Together these used 32 vCPU-minutes."]}}